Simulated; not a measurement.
{"formula": "NaBr7", "space_group": "P-1", "property": "electric field gradients and quadrupole couplings", "method": {"name": "r²SCAN+rVV10", "program": "dft", "known_error": "In our tests on 74 crystals, 83 quadrupole couplings of various elements lay typically 10% from the measured ones, and within 25% four times in five, though small ones can be far off."}, "notes": ["The gradients are for atoms at rest. Vzz is the tensor's principal value of largest size. A coupling is the size of eQVzz/h, for the isotope's tabulated quadrupole moment Q (Stone, IAEA, INDC(NDS)-0833, 2021). A site's number counts its element's sites in the structure's order.", "The remaining notes are on the crystal's structure and ground state.", "The gap of a halide in r²SCAN+rVV10 is typically 25 to 35% too narrow, by our tests."], "caution": "Some of these results are doubtful; see the notes after them.", "values": {"sites": {"Na": {"Vzz_1e21_V_per_m2": 0.72, "asymmetry": 0.35, "isotope": "23Na", "quadrupole_coupling_size_MHz": 1.82, "highest_NQR_line_MHz": 0.926}, "Br1": {"Vzz_1e21_V_per_m2": 108, "asymmetry": 0.09, "Vzz_axis": "towards a neighbouring Br", "isotope": "79Br", "quadrupole_coupling_size_MHz": 804, "highest_NQR_line_MHz": 402}, "Br2": {"Vzz_1e21_V_per_m2": -35.3, "asymmetry": 0.97, "isotope": "79Br", "quadrupole_coupling_size_MHz": 264, "highest_NQR_line_MHz": 151}, "Br3": {"Vzz_1e21_V_per_m2": 79.5, "asymmetry": 0.09, "Vzz_axis": "towards a neighbouring Br", "isotope": "79Br", "quadrupole_coupling_size_MHz": 593, "highest_NQR_line_MHz": 297}, "Br4": {"Vzz_1e21_V_per_m2": 109, "asymmetry": 0.11, "Vzz_axis": "towards a neighbouring Br", "isotope": "79Br", "quadrupole_coupling_size_MHz": 817, "highest_NQR_line_MHz": 409}, "Br5": {"Vzz_1e21_V_per_m2": 65.5, "asymmetry": 0.01, "Vzz_axis": "towards a neighbouring Br", "isotope": "79Br", "quadrupole_coupling_size_MHz": 489, "highest_NQR_line_MHz": 244}, "Br6": {"Vzz_1e21_V_per_m2": -53.8, "asymmetry": 0.52, "Vzz_axis": "at 89° to its shortest bond (to Br)", "isotope": "79Br", "quadrupole_coupling_size_MHz": 402, "highest_NQR_line_MHz": 210}, "Br7": {"Vzz_1e21_V_per_m2": 107, "asymmetry": 0.06, "Vzz_axis": "towards a neighbouring Br", "isotope": "79Br", "quadrupole_coupling_size_MHz": 801, "highest_NQR_line_MHz": 401}}}, "structure": {"cell": {"a": 8.923, "b": 8.171, "c": 8.467, "alpha": 98.64, "beta": 116.14, "gamma": 105.75}, "sites": [["Na", "2i", 0.2465, 0.4657, 0.2945], ["Br", "2i", 0.0333, 0.7849, 0.582], ["Br", "2i", -0.0333, 0.3058, 0.748], ["Br", "2i", 0.042, 0.8806, 0.8721], ["Br", "2i", 0.2799, 0.5654, -0.0476], ["Br", "2i", 0.4924, 0.2812, 0.3012], ["Br", "2i", 0.5745, 0.8313, 0.1517], ["Br", "2i", 0.4368, 0.2002, 0.5479]], "relaxed_in": "r²SCAN+rVV10", "starting_structure": "a calculated one from the Open Quantum Materials Database"}, "ground_state": {"method": "r²SCAN+rVV10", "program": "dft", "energy_above_hull_meV_per_atom": 32, "magnetic_order": "none"}, "notes_on_the_results": {"notes": ["By Löwdin's projections, Br1's p orbital along the axis of Vzz holds 1.07 electrons, and the two across it 1.97 each on average; Br4's p orbital along the axis of Vzz holds 1.07 electrons, and the two across it 1.97 each on average; Br7's p orbital along the axis of Vzz holds 1.08 electrons, and the two across it 1.97 each on average. These counts move charge from anions to cations, so they compare only between sites with like neighbours, and to about 0.03 electron. In our tests such counts followed large changes of a gradient, but not always those of about 10%.", "Where the asymmetry is near 1, Vzz's sign and axis say little.", "The remaining notes are on the crystal's structure and ground state.", "The crystal's relaxation moved far from the starting structure.", "Started from a learned potential's guess instead, DFT relaxes the crystal into another form, with space group P-1 and 31.72 Å³ per atom, which is 4 meV per atom lower."]}, "run_times": {"this_property": ["r²SCAN+rVV10 single point with electric field gradients (16 atoms, 96 k-points): 13 s on 16 vCPUs (AMD EPYC).", "r²SCAN+rVV10 single point (16 atoms, 96 k-points): 17 s on 16 vCPUs (Intel Xeon).", "Together these used 8.0 vCPU-minutes."]}}